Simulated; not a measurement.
{"formula": "Cr4GeSiC2", "space_group": "P-6m2", "property": "relaxed structure and formation energy", "method": {"name": "r²SCAN", "program": "dft", "known_error": "On magnetic metals in our tests, it missed measured formation enthalpies by 0.08 eV per atom and volumes by 2% on average. Its competing phases and elements may have used any of our builds. Put on one zero, their energies agreed within 0.13 meV per atom in nine of ten, but about one magnetic run in fifty ended in another state."}, "notes": ["A learned potential took the relaxation's first steps, and DFT finished it. No distortion of lower symmetry was looked for, except any that an order of spins or orbitals brings, so the crystal may be unstable against one.", "The hull is built from a list of measured and predicted phases of these elements, in the same method. Most of those were relaxed by a learned potential and then loosely by DFT, which in a few left the potential's cell as it was.", "In our tests the cohesive energies of 22 transition metals missed by 0.4 eV per atom on average, and a compound carries its elements' errors in proportion.", "The states at the Fermi level are averaged over about 0.1 eV.", "A label such as Cr1 counts that element's sites, in the structure's order.", "Our list of phases has no other structure of this formula, so none was compared.", "r²SCAN puts the magnetic metals Cr, Fe and Co too low in energy beside many of their compounds, so one that has been made can seem unstable, most of all where that element is among its competing phases. In our tests, the formation energies of CoSb, Co₂P, Zr₂Co, HfCo₂, FeGe, FeSi and Cr₃Si lay about 0.1 to 0.2 eV per atom above measured ones, but those of Pt's alloys with Cr or Fe (CrPt₃, FePt, FePt₃ and Fe₃Pt) lay about as far below.", "r²SCAN can give a metal moments that are too large, or that the real one lacks, and can choose the wrong order."], "structure": {"cell": {"a": 2.96, "c": 11.92}, "sites": [["Cr", "2g", 0, 0, 0.3435], ["Cr", "2h", "1/3", "2/3", 0.1666], ["Ge", "1a", 0, 0, 0], ["Si", "1d", "1/3", "2/3", 0.5], ["C", "2i", "2/3", "1/3", 0.256]], "relaxed_in": "r²SCAN", "before_relaxation": {"source": "a calculated one from the Open Quantum Materials Database", "space_group": "P-6m2", "cell": {"a": 2.909, "c": 11.98}, "sites": [["Cr", "2g", 0, 0, 0.3435], ["Cr", "2h", "1/3", "2/3", 0.1675], ["Ge", "1a", 0, 0, 0], ["Si", "1d", "1/3", "2/3", 0.5], ["C", "2i", "2/3", "1/3", 0.2538]]}}, "values": {"formation_energy_eV_per_atom": -0.057, "energy_above_hull_meV_per_atom": 45, "cohesive_energy_eV_per_atom": 4.77, "band_gap_eV": 0.0, "states_at_fermi_level_per_eV_per_atom": 0.62, "unenhanced_sommerfeld_coefficient_mJ_per_K2_per_mol_of_atoms": 1.47, "density_g_per_cm3": 6.11, "volume_Å3_per_atom": 11.31, "magnetic_order": "ferrimagnetic", "kind_of_order_is_decided_in_this_method": true, "net_moment_μB_per_formula_unit": 1.55, "dimensions_of_bonding": 3, "is_polar": false, "nearest_neighbours_Å": {"Cr–C": 2.0, "Cr–Si": 2.53, "Cr–Ge": 2.62}, "neighbours": {"Cr1": "3 C at 2.00 Å, 3 Si at 2.53 Å and 9 Cr (3 at 2.71 and 6 at 2.96 Å)", "Cr2": "3 C at 2.01 Å, 3 Ge at 2.62 Å and 9 Cr (3 at 2.71 and 6 at 2.96 Å)", "Ge": "6 Cr at 2.62 Å and 6 Ge at 2.96 Å [anticuboctahedron]", "Si": "6 Cr at 2.53 Å and 6 Si at 2.96 Å", "C": "6 Cr (3 at 2.00 and 3 at 2.01 Å) [CCr₆ octahedron, angles 85 to 95°]"}, "lowest_mixture_of_other_formulas": [{"formula": "Cr3GeC", "space_group": "Cmcm", "share_of_atoms": 0.625, "formation_energy_eV_per_atom": -0.04, "structure_is_from": "the Materials Project"}, {"formula": "SiC", "space_group": "P6_3mc", "share_of_atoms": 0.167, "formation_energy_eV_per_atom": -0.3, "structure_is_from": "the Materials Project"}, {"formula": "Cr3Si", "space_group": "Pm-3n", "share_of_atoms": 0.167, "formation_energy_eV_per_atom": -0.161, "structure_is_from": "the Materials Project"}, {"formula": "C", "share_of_atoms": 0.042}], "energy_above_that_mixture_meV_per_atom": 45}, "notes_on_the_results": {"notes": ["Through its 3 C, each Cr shares edges with 3 Cr, and corners with 9 Cr (Cr–C–Cr 95 to 179°). That count leaves out Ge and Si.", "The formation energy is relative to antiferromagnetic bcc Cr, diamond Ge, diamond Si and graphite."]}, "run_times": {"relaxation_and_ground_state": ["The learned potential PET-OMat, first guess at the structure, which DFT may not use (8 atoms): 7 s on 4 vCPUs (AMD EPYC).", "r²SCAN single point, 22 runs: from 15 s (8 atoms, 784 k-points, spin-polarised, light settings) to 56 s (8 atoms, 1,445 k-points, spin-polarised) on 4 vCPUs (Intel Xeon), summing to 11 min.", "r²SCAN single point, 13 runs (spin-polarised): from 23 s (16 atoms, 392 k-points, light settings) to 87 s (32 atoms, 252 k-points) on 16 vCPUs (Intel Xeon), summing to 9.1 min.", "r²SCAN relaxation, 10 runs (spin-polarised): from 8 s (8 atoms, 676 k-points, 5 steps) to 2.1 min (16 atoms, 252 k-points, 11 steps) on 16 vCPUs, summing to 8.8 min.", "r²SCAN single point with band energies (8 atoms, 1,445 k-points, bands at 216 k-points, spin-polarised): 35 s on 16 vCPUs (Intel Xeon).", "Together these used 5.6 vCPU-hours."]}}